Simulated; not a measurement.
{"formula": "GaSb", "space_group": "P6_3mc", "property": "point defect", "of": {"defect": "Sb on Ga's site"}, "method": {"name": "DD-RSH-CAM supercell at one k-point, with the atoms held where r²SCAN+rVV10 left them after a search in PBEsol, and corrected for its size", "program": "Our DFT code for the hybrid's energies, with VASP 6.6.1 for the search and the defect's orbitals, our DFT code for the band gap and the permittivities, and pydefect 0.10.1 for the correction", "known_error": "This sort of defect wasn't checked systematically, but donors' levels deeper than 0.1 eV were 0.4 eV from measured ones on average, and anion vacancies' 0.2 eV. Those checks against measurement, and any on this hybrid's levels in the notes, took its energies from VASP, and weren't repeated with our DFT code's, which are used here."}, "notes": ["Charges from +2 to 0 were calculated, in a supercell of 48 atoms whose images lie 11.2 Å apart. There, at one mean-value k-point, away from Γ, VASP relaxed twelve defect structures with PBEsol, and then, with r²SCAN+rVV10, the best at each charge that the defect held. A relaxation stops, often at its first step in the second functional, once it is predicted to gain under 4 meV more in the first or 8 meV in the second, and that gain is counted. One that runs out of steps may have up to 50 meV left. The size correction (after Kumagai and Oba) uses a static permittivity of 14.8 to 15.3 by axis. Across a direct gap of only 0.45 eV that permittivity may be too large, and so the correction too small.", "Only the nearest neighbours are listed, so longer bonds may be left out.", "The remaining notes are on the crystal's structure and ground state.", "The ground state's two gaps alone don't show whether spin–orbit coupling has inverted the bands.", "With spin–orbit coupling a gap in r²SCAN+rVV10 is usually too narrow, unless the bands are inverted, so it needn't be nearer the real one than the gap without."], "caution": "Some of these results are doubtful; see the notes after them.", "values": {"host_band_gap_eV": 0.76, "stable_charges": [2, 1, 0], "further_charges_may_be_stable": true, "transition_levels": [{"charges": "+2/+1", "above_valence_band_eV": 0.24, "below_conduction_band_eV": 0.52}, {"charges": "+1/0", "above_valence_band_eV": 0.3, "below_conduction_band_eV": 0.46}]}, "structure": {"cell": {"a": 4.301, "c": 7.094}, "sites": [["Ga", "2b", "1/3", "2/3", 0], ["Sb", "2b", "1/3", "2/3", 0.3737]], "relaxed_in": "r²SCAN+rVV10", "starting_structure": "a calculated one from the Materials Project"}, "ground_state": {"method": "r²SCAN+rVV10", "program": "our DFT code", "energy_above_hull_meV_per_atom": 12, "magnetic_order": "none"}, "notes_on_the_results": {"notes": ["VASP then ran DD-RSH-CAM on three of the defect's structures and on the perfect cell, with the atoms held. Those are the states that were stable in r²SCAN or might become so, and the hybrid hasn't tested any other charge. The valence-band top is the perfect cell's highest level, moved by r²SCAN's step from its k-point to the true top, and the gap of 0.8 eV is DD-RSH-CAM's by our DFT code. These values leave out spin–orbit coupling, which narrows the ground state's gap by 0.23 eV. DD-RSH-CAM's share of exact exchange falls from 100% at short range to 7% at long range, which is the inverse of the crystal's electronic permittivity, and is half way between at 0.4 Å. Our DFT code then ran each of VASP's DD-RSH-CAM supercells again, with its own PAW files, starting from VASP's spins, and sought no other spin. The hybrid's energies and forces, the potentials for its size corrections and the perfect cell's levels are all our DFT code's. VASP's runs give only the shapes and heights of the defect's orbitals, which decide whether a state counts, and the atoms' shares of the spin.", "As the Fermi level rises through the gap, the defect's charge goes from +2 to +1, then 0. (+2/+1) lies 0.24 eV above the valence-band top and 0.52 eV below the conduction-band bottom. (+1/0) lies 0.30 eV above the valence-band top and 0.46 eV below the conduction-band bottom. No negative state was found to be stable in the gap.", "Counting from the valence-band top, the study from r²SCAN+rVV10's energies, in HSE06's gap of 0.7 eV, has (+2/+1) at 0.10 eV; (+1/0) at 0.34 eV. That puts (+2/+1) 0.64 eV and (+1/0) 0.40 eV below HSE06's conduction-band bottom.", "At a charge of +2, it has 4 Sb at 2.83 Å, where Ga had 4 Sb at 2.64 Å. At a charge of +1, with one unpaired electron and 80% of the atoms' spin on five Sb, it has 4 Sb at 2.86 to 2.89 Å, where Ga had 4 Sb at 2.64 Å. At a charge of 0, it has 3 Sb at 2.81 Å and 2 Ga at 3.28 to 3.34 Å, where Ga had 4 Sb at 2.64 Å (of which 1 Sb is now 3.94 Å away), and lies 1.7 Å off the site.", "No run was made at a negative charge, since the search stops where PBEsol shows no level of the defect's own for more electrons, so such a state isn't ruled out. That near the valence-band top, and at so high a charge, (+2/+1) may not lie in the gap at all, given the error of the correction for the cell's size.", "The charge +1 is stable by only 0.03 eV, which is within this method's error, so it may not be stable at all.", "The remaining notes are on the crystal's structure and ground state.", "The crystal lies 12 meV per atom above another structure of this formula, one from the Materials Project in space group F-43m.", "In r²SCAN+rVV10, a gap as narrow as this crystal's is often half the real one, or less."]}, "run_times": {"this_property": ["Our DFT code, r²SCAN DFPT permittivity and Born charges with their ground state (4 atoms, 486 k-points, 1,568-point k-mesh for the density and further k-points of its own for the field's response): 4.0 min on 4 vCPUs (AMD EPYC).", "Our DFT code, RPA@r²SCAN dielectric matrix at one q-point with its ground state (4 atoms, 2×2×2 k-mesh, 1,020 empty bands, 150 eV screening cutoff): 13 s on 16 vCPUs (AMD EPYC).", "Our DFT code, DD-RSH-CAM single point (4 atoms, 196 k-points): 30 s on 16 vCPUs (AMD EPYC).", "Our DFT code, DD-RSH-CAM's screened stand-in single point with band energies (4 atoms, 196 k-points, bands at 3 k-points): 44 s on 16 vCPUs (AMD EPYC).", "Our DFT code, r²SCAN single point, 2 runs (4 atoms): 6 s (108 k-points) and 9 s (486 k-points) on 4 vCPUs.", "Our DFT code, r²SCAN single point with band energies, 2 runs (4 atoms, 245 k-points): 7 s (bands at 15 k-points) and 12 s (bands at 112 k-points) on 4 vCPUs (Intel Xeon).", "Our DFT code, HSE06 single point with band energies (4 atoms, 196 k-points, bands at 2 k-points): 27 s on 16 vCPUs (AMD EPYC).", "Our DFT code, r²SCAN single point with band energies (4 atoms, 196 k-points, bands at 4 k-points): 6 s on 4 vCPUs (AMD EPYC).", "Our DFT code, r²SCAN DFPT Γ-point phonons, permittivity and Born charges with their ground state (4 atoms, 486 k-points, 1,568-point k-mesh for the density and further k-points of its own for the field's response): 68 s on 16 vCPUs (AMD EPYC).", "pydefect, finite-size charge corrections, 13 runs: 2 to 3 s each on 4 vCPUs, summing to 30 s.", "Our DFT code, DD-RSH-CAM single point of a supercell, 4 runs (48 atoms, 1 k-point): from 91 s to 6.8 min (spin-polarised) on 4 vCPUs (Intel Xeon), summing to 12 min.", "Its runs, timed or not, include those on the perfect crystal, and the semilocal search for the defect's structures."]}}